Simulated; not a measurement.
{"subject": "A step of wet etching: the Si–O bond of Si(OH)₃–OGa(OH)₂(H₂O), attacked in water by H₃O⁺ (hydrolysis), with 3 further water molecules", "context": "The cluster is a free molecule that stands for one site of a silicate of Ga, with no lattice to hold it. A metal starts with at most four neighbours here, fewer than it has in many solids, and so may react far more easily than its film. Its levels include its uptake of water, which is taken to be fast, so they aren't like for like with a nonmetal's. It can take up only the case's own few waters, which it shares with any second metal, so it may still have too few. The etchant is met in acid baths. Clusters and etchants are crossed systematically, so this needn't be a workable etch, and one step's rate isn't a film's etch rate.", "cluster_smiles": "[OH][Ga]([OH])(<-[OH2])[O:2][Si:1](O)(O)O", "etchant_smiles": "[OH3+:3]", "numbered_atoms": "1 is the centre, 2 leaves it, and 3 or an atom like it attacks. Protons on N, O, S and halogens are free to move, so the names are of the starting forms.", "total_charge": 1, "method": {"search": "A learned potential (OrbMol-v2), with a correction for the solvent that we fitted to DFT, searched at random for the complexes, intermediates and saddles, with protons passing directly or by way of the other molecules. It kept only paths on which the named etchant breaks the named bond, though a water may bind the centre too, and which leave the cluster's other bonds whole. So an attack by another of the molecules, on another bond or on a capping group may be faster. It also left out structures with a further bridge to a metal, which can be much lower. Most of that search ran on a quicker network that we taught to copy the potential, which then refined the lowest. A second search tried more of the waters on each metal, and other ways of sharing them and their protons, at the minima and saddles of the likelier paths, and a third did so again at those that then seemed to decide the barrier. DFT converged those that seemed clearly lower, and ωB97M-V chose among them. B3LYP-D4 binds each of a metal's ligands about 10 kJ/mol more weakly than ωB97M-V. That, and its liking for H₃O⁺, were then allowed for in choosing those forms, the paths and the side wells. All structures are closed shells, so no path by way of radicals, or of the solid's own electrons and holes, was searched.", "structures_and_vibrations": "B3LYP-D4 in PySCF, in a C-PCM continuum of water with SMD's radii (but at least 2 Å for metals), then converged the lowest candidates, followed each saddle downhill to both its ends by relaxations in short steps, and gave the vibrations, by differences of its forces. Its basis is def2-SVP on H to F, and def2-TZVP on heavier atoms without the main groups' f functions, with diffuse functions on N, chalcogens and halogens. Every structure, vibration and energy here is from DFT or beyond. ", "energies": "Final energies are single points by PySCF, in the def2-TZVPD basis with density fitting, in SMD's continuum of water at 25 °C, with SMD18's radii for Br and I and at least 2 Å for each metal. Elements past Kr have def2's scalar-relativistic core potentials, and there is no other relativity, no spin–orbit coupling and no counterpoise correction. The second continuum is C-PCM, with 1.2 times the van der Waals radii (1.32 Å for H, and at least 2.4 Å for metals) and no surface tensions. The values in a vacuum are on the same structures. There most ions with two or more negative charges don't bind their last electrons, which only the basis holds in. CCSD(T) is a composite estimate of its basis limit in a vacuum, with ωB97M-V's solvation energy added: Hartree–Fock in quadruple zeta, MP2's correlation extrapolated from triple and quadruple zeta (both by PySCF), and Psi4's DLPNO-CCSD(T) less its local MP2 in triple zeta, with its normal cut-offs, but for a tight one on pairs and looser ones on triples. The bases are jun-cc-pV(n+d)Z for H, B to F and Al to Cl, cc-pwCVnZ for the d block, and aug-cc-pwCVnZ less its highest diffuse shell for the heavier p block, with core potentials from Cu on. The d block's outer cores and the heavier p block's d shells are correlated, and other cores are frozen. On 14 small reactions of ours, the local approximation was 0.014 eV (0.6% of their mean size) from canonical CCSD(T) on average, and at most 0.04 eV (3%), and bound every complex a little too weakly.", "charges_and_bond_orders": "Charges, Wiberg's bond orders (both in intrinsic atomic orbitals) and frontier levels are ωB97M-V's in SMD. Atoms are numbered by their lines in that point's own structure, and angles are in degrees.", "free_energies": "A free energy adds to each method's energy the zero-point and thermal terms of a rigid rotor and harmonic oscillator, with Grimme's free-rotor entropy for soft modes, at 1 mol/L. Each state is the lowest arrangement that was found for it, with no symmetry number or entropy of conformers, so values are for one bond. Changes of conformer and of hydrogen bonds, the moves of protons away from an intermediate's centre or within the reactants' and products' complexes, and a metal's uptake of water are all taken to be fast.", "barriers_and_rates": "The barrier is the largest rise in free energy along the path, from the separate reactants, their complex, or any intermediate that is reached before that rise's top. B3LYP-D4, with estimated thermal terms, judges which minima off the path are so reached. But where such a minimum seemed deep enough to raise the barrier, and its way in lay within about 30 kJ/mol of that top, ωB97M-V at 25 °C settles it for all methods. Every method's barrier is along the path that is lowest by ωB97M-V, which needn't be its own lowest. Rates are Eyring's, with no tunnelling or recrossing. The continuum is that of pure water at 25 °C at every temperature, which is a rough stand-in for a hot or concentrated bath, and its own entropy is counted in the energy. Bringing molecules together costs a gas's entropy here, so a barrier from the separate reactants probably grows too fast with temperature, by roughly 15 kJ/mol in 100 K, and these rates give no reliable activation energy."}, "known_errors": "These calculations missed their check against measurements, in every method. On 31 measured rates of molecules in water, ωB97M-V's barriers are 13 kJ/mol (17%) off on average, which is over a hundredfold in rate. It orders 49 of 53 clearly different pairs of molecules' rates rightly, but its differences are about as far off as the measured ones are large. Against 19 etch rates of Si, Ge and their compounds, each taken as one site's barrier, it's 27 kJ/mol (30%) off, and orders only 16 of 21 clear pairs rightly, so it doesn't predict selectivities. Its 22 activation energies are 30 kJ/mol (51%) too low on average. No molecule tested an oxidation, fluoride's attack on Si, or any bond of Si or Ge but Si–O, and nothing tested HfO₂, ZrO₂, a low-k film or any III–V compound but AlN. For Si–O bonds, ωB97M-V's barriers are 13 kJ/mol (19%) too high on average for four methylsiloxanes with H₃O⁺ and OH⁻, but 30 (30%) too low against six etch rates of silica. Water's own path also runs in such a bath, so a barrier above water's doesn't mean that this etchant slows the step. In our own tests, three new searches in place of the one, with an earlier and less thorough way of following them up, moved 102 barriers by 4 kJ/mol (6%) on average, 13 of them by over 10, and by at most 26. Converging and vibrating the structures again in a triple-zeta basis on every atom moved 21 smaller cases' barriers by 1.2 kJ/mol (1.4%) on average, and by at most 4. The forces leave out the grid's response. Adding it, on a finer grid, moved 34 structures' free energies by 0.3 kJ/mol on average (0.4% of a typical barrier), and by at most 3.", "separate_reactants": {"about": "The zero of every level is the cluster alone at 1 mol/L, and the etchant together with its waters at 1 mol/L, each in the continuum. Its metal has taken up no more water there, so the other levels include any that it then binds.", "cluster": {"centre": "Si2", "centre's_charge": 1.95, "centre's_neighbours": [{"atoms": "Si2–O5", "group": "O(Ga), which leaves", "length_ang": 1.601, "bond_order": 0.82, "charge": -1.03, "hydrogen_bonds_accepted": 0}, {"atoms": "Si2–O1", "group": "OH", "length_ang": 1.638, "bond_order": 0.75, "charge": -0.91, "hydrogen_bonds_accepted": 0, "angle_from_the_leaving_atom": 114}, {"atoms": "Si2–O3", "group": "OH", "length_ang": 1.638, "bond_order": 0.75, "charge": -0.91, "hydrogen_bonds_accepted": 0, "angle_from_the_leaving_atom": 115}, {"atoms": "Si2–O4", "group": "OH", "length_ang": 1.662, "bond_order": 0.68, "charge": -0.89, "hydrogen_bonds_accepted": 1, "angle_from_the_leaving_atom": 105}], "highest_filled_eV": -11.0, "lowest_empty_eV": 0.36}, "etchant_with_its_waters": {"molecules": "H₃O⁺ + 3 H₂O", "highest_filled_eV": -12.24, "imaginary_modes_counted_as_real_per_cm": ["30i"]}}, "mechanism": "associative: the centre takes a new group, and the bond breaks afterwards", "lowest_path_found": [{"point": "the reactants' complex", "molecules": "GaSiH₁₀O₈⁺ + 3 H₂O", "free_energy_at_25_C_kJ_per_mol": {"ωB97M-V": -13.4, "PBE0-D3(BJ)": -10.6, "r²SCAN-D4": -17.8, "LC-ωPBE-D3(BJ)": -5.0}, "energy_without_thermal_terms_by_ωB97M-V_kJ_per_mol": -102.4, "centre": "Si6", "centre's_charge": 1.93, "centre's_neighbours": [{"atoms": "Si6–O5", "group": "O(Ga), which leaves", "length_ang": 1.597, "bond_order": 0.83, "charge": -1.02, "hydrogen_bonds_accepted": 0}, {"atoms": "Si6–O7", "group": "OH", "length_ang": 1.658, "bond_order": 0.7, "charge": -0.89, "hydrogen_bonds_accepted": 1, "angle_from_the_leaving_atom": 106}, {"atoms": "Si6–O8", "group": "OH", "length_ang": 1.648, "bond_order": 0.71, "charge": -0.9, "hydrogen_bonds_accepted": 1, "angle_from_the_leaving_atom": 113}, {"atoms": "Si6–O9", "group": "OH", "length_ang": 1.638, "bond_order": 0.76, "charge": -0.91, "hydrogen_bonds_accepted": 0, "angle_from_the_leaving_atom": 114}]}, {"point": "saddle 1", "what": "Between the two ends of its descents, Si6–O13 forms.", "unstable_mode_per_cm": "124i", "that_mode_mostly_changes": ["Si6–O13"], "free_energy_at_25_C_kJ_per_mol": {"ωB97M-V": 46.6, "PBE0-D3(BJ)": 48.8, "r²SCAN-D4": 44.2, "LC-ωPBE-D3(BJ)": 52.7, "ωB97M-V in C-PCM": 44.0}, "energy_without_thermal_terms_by_ωB97M-V_kJ_per_mol": -33.4, "note": "By ωB97M-V, with the thermal terms, it lies under a neighbouring minimum, and so is no barrier from that side.", "centre": "Si6", "centre's_charge": 1.91, "centre's_neighbours": [{"atoms": "Si6–O5", "group": "OH(Ga), which leaves", "length_ang": 1.733, "bond_order": 0.55, "charge": -0.84, "hydrogen_bonds_accepted": 0}, {"atoms": "Si6–O7", "group": "OH", "length_ang": 1.642, "bond_order": 0.75, "charge": -0.91, "hydrogen_bonds_accepted": 0, "angle_from_the_leaving_atom": 100}, {"atoms": "Si6–O8", "group": "OH", "length_ang": 1.642, "bond_order": 0.73, "charge": -0.89, "hydrogen_bonds_accepted": 0, "angle_from_the_leaving_atom": 93}, {"atoms": "Si6–O9", "group": "OH", "length_ang": 1.634, "bond_order": 0.77, "charge": -0.92, "hydrogen_bonds_accepted": 0, "angle_from_the_leaving_atom": 102}, {"atoms": "Si6–O13", "group": "OH₂", "length_ang": 2.261, "bond_order": 0.21, "charge": -0.71, "hydrogen_bonds_accepted": 0, "angle_from_the_leaving_atom": 176}]}, {"point": "intermediate 1", "what": "an adduct", "molecules": "GaSiH₁₀O₈⁺ + 3 H₂O", "free_energy_at_25_C_kJ_per_mol": {"ωB97M-V": 48.5, "PBE0-D3(BJ)": 51.4, "r²SCAN-D4": 46.4, "LC-ωPBE-D3(BJ)": 53.7, "ωB97M-V in C-PCM": 47.8}, "energy_without_thermal_terms_by_ωB97M-V_kJ_per_mol": -36.2, "centre": "Si6", "centre's_charge": 1.9, "centre's_neighbours": [{"atoms": "Si6–O5", "group": "OH(Ga), which leaves", "length_ang": 1.764, "bond_order": 0.51, "charge": -0.84, "hydrogen_bonds_accepted": 0}, {"atoms": "Si6–O7", "group": "OH", "length_ang": 1.65, "bond_order": 0.74, "charge": -0.91, "hydrogen_bonds_accepted": 0, "angle_from_the_leaving_atom": 97}, {"atoms": "Si6–O8", "group": "OH", "length_ang": 1.652, "bond_order": 0.72, "charge": -0.88, "hydrogen_bonds_accepted": 0, "angle_from_the_leaving_atom": 90}, {"atoms": "Si6–O9", "group": "OH", "length_ang": 1.641, "bond_order": 0.76, "charge": -0.93, "hydrogen_bonds_accepted": 0, "angle_from_the_leaving_atom": 98}, {"atoms": "Si6–O13", "group": "OH₂", "length_ang": 2.045, "bond_order": 0.31, "charge": -0.68, "hydrogen_bonds_accepted": 0, "angle_from_the_leaving_atom": 178}]}, {"point": "saddle 2", "what": "Between the two ends of its descents, H28 moves from O13 to O3.", "unstable_mode_per_cm": "508i", "that_mode_mostly_changes": ["O13–H28", "O3–H28"], "free_energy_at_25_C_kJ_per_mol": {"ωB97M-V": 48.6, "PBE0-D3(BJ)": 50.0, "r²SCAN-D4": 38.3, "LC-ωPBE-D3(BJ)": 51.5, "ωB97M-V in C-PCM": 48.5}, "energy_without_thermal_terms_by_ωB97M-V_kJ_per_mol": -35.2, "centre": "Si6", "centre's_charge": 1.89, "centre's_neighbours": [{"atoms": "Si6–O5", "group": "OH(Ga), which leaves", "length_ang": 1.734, "bond_order": 0.57, "charge": -0.81, "hydrogen_bonds_accepted": 0}, {"atoms": "Si6–O7", "group": "OH", "length_ang": 1.739, "bond_order": 0.59, "charge": -0.91, "hydrogen_bonds_accepted": 1, "angle_from_the_leaving_atom": 87}, {"atoms": "Si6–O8", "group": "OH", "length_ang": 1.685, "bond_order": 0.68, "charge": -0.88, "hydrogen_bonds_accepted": 1, "angle_from_the_leaving_atom": 119}, {"atoms": "Si6–O9", "group": "OH", "length_ang": 1.663, "bond_order": 0.74, "charge": -0.91, "hydrogen_bonds_accepted": 0, "angle_from_the_leaving_atom": 121}, {"atoms": "Si6–O13", "group": "OH", "length_ang": 1.828, "bond_order": 0.47, "charge": -0.78, "hydrogen_bonds_accepted": 1, "angle_from_the_leaving_atom": 84}], "other_changing_bonds": [{"atoms": "O3–H28", "length_ang": 1.19, "bond_order": 0.42}, {"atoms": "O13–H28", "length_ang": 1.215, "bond_order": 0.4}]}, {"point": "intermediate 2", "what": "an adduct", "molecules": "GaSiH₁₄O₁₀⁺ + H₂O", "free_energy_at_25_C_kJ_per_mol": {"ωB97M-V": 19.0, "PBE0-D3(BJ)": 34.1, "r²SCAN-D4": 17.3, "LC-ωPBE-D3(BJ)": 30.0, "ωB97M-V in C-PCM": 16.1}, "energy_without_thermal_terms_by_ωB97M-V_kJ_per_mol": -73.6, "centre": "Si6", "centre's_charge": 1.88, "centre's_neighbours": [{"atoms": "Si6–O5", "group": "OH(Ga), which leaves", "length_ang": 1.855, "bond_order": 0.43, "charge": -0.82, "hydrogen_bonds_accepted": 0}, {"atoms": "Si6–O7", "group": "OH", "length_ang": 1.702, "bond_order": 0.62, "charge": -0.85, "hydrogen_bonds_accepted": 2, "angle_from_the_leaving_atom": 86}, {"atoms": "Si6–O8", "group": "OH", "length_ang": 1.691, "bond_order": 0.66, "charge": -0.86, "hydrogen_bonds_accepted": 1, "angle_from_the_leaving_atom": 86}, {"atoms": "Si6–O9", "group": "OH", "length_ang": 1.675, "bond_order": 0.71, "charge": -0.92, "hydrogen_bonds_accepted": 0, "angle_from_the_leaving_atom": 85}, {"atoms": "Si6–O12", "group": "OH", "length_ang": 1.729, "bond_order": 0.63, "charge": -0.95, "hydrogen_bonds_accepted": 0, "angle_from_the_leaving_atom": 177}], "imaginary_modes_counted_as_real_per_cm": ["70i"]}, {"point": "saddle 3", "what": "Between the two ends of its descents, Si6–O5 breaks.", "unstable_mode_per_cm": "112i", "that_mode_mostly_changes": ["O5–Si6"], "free_energy_at_25_C_kJ_per_mol": {"ωB97M-V": 34.0, "PBE0-D3(BJ)": 52.1, "r²SCAN-D4": 33.7, "LC-ωPBE-D3(BJ)": 50.1, "ωB97M-V in C-PCM": 29.7}, "energy_without_thermal_terms_by_ωB97M-V_kJ_per_mol": -54.0, "centre": "Si6", "centre's_charge": 1.92, "centre's_neighbours": [{"atoms": "Si6–O5", "group": "OH(Ga), which leaves", "length_ang": 2.374, "bond_order": 0.19, "charge": -0.86, "hydrogen_bonds_accepted": 0}, {"atoms": "Si6–O7", "group": "OH", "length_ang": 1.67, "bond_order": 0.67, "charge": -0.85, "hydrogen_bonds_accepted": 2, "angle_from_the_leaving_atom": 79}, {"atoms": "Si6–O8", "group": "OH", "length_ang": 1.639, "bond_order": 0.76, "charge": -0.9, "hydrogen_bonds_accepted": 0, "angle_from_the_leaving_atom": 80}, {"atoms": "Si6–O9", "group": "OH", "length_ang": 1.666, "bond_order": 0.7, "charge": -0.93, "hydrogen_bonds_accepted": 0, "angle_from_the_leaving_atom": 176}, {"atoms": "Si6–O12", "group": "OH", "length_ang": 1.661, "bond_order": 0.69, "charge": -0.87, "hydrogen_bonds_accepted": 1, "angle_from_the_leaving_atom": 79}]}, {"point": "the products' complex", "molecules": "GaH₈O₅⁺ + SiH₄O₄ + 2 H₂O", "free_energy_at_25_C_kJ_per_mol": {"ωB97M-V": 1.9, "PBE0-D3(BJ)": 1.6, "r²SCAN-D4": -4.9, "LC-ωPBE-D3(BJ)": 8.0, "ωB97M-V in C-PCM": 1.3}, "energy_without_thermal_terms_by_ωB97M-V_kJ_per_mol": -78.4, "centre": "Si6", "centre's_charge": 1.96, "centre's_neighbours": [{"atoms": "Si6–O5", "group": "OH(Ga), which leaves", "length_ang": 3.635, "bond_order": 0, "charge": -0.86, "hydrogen_bonds_accepted": 1}, {"atoms": "Si6–O7", "group": "OH", "length_ang": 1.647, "bond_order": 0.71, "charge": -0.89, "hydrogen_bonds_accepted": 1}, {"atoms": "Si6–O8", "group": "OH", "length_ang": 1.647, "bond_order": 0.7, "charge": -0.88, "hydrogen_bonds_accepted": 1}, {"atoms": "Si6–O9", "group": "OH", "length_ang": 1.612, "bond_order": 0.81, "charge": -0.95, "hydrogen_bonds_accepted": 0}, {"atoms": "Si6–O12", "group": "OH", "length_ang": 1.632, "bond_order": 0.77, "charge": -0.91, "hydrogen_bonds_accepted": 0}]}], "barrier": {"at_25_C_kJ_per_mol": {"ωB97M-V": 62.0, "PBE0-D3(BJ)": 62.7, "r²SCAN-D4": 64.2, "LC-ωPBE-D3(BJ)": 58.7}, "range_over_the_methods_kJ_per_mol": 5.5, "that_range_as_percent_of_ωB97M-V's_barrier": 9, "by_ωB97M-V_it_runs": "from the reactants' complex to saddle 2", "its_parts_by_ωB97M-V_kJ_per_mol": {"energy_in_a_vacuum": 55.4, "the_continuum": 11.8, "zero_point_energy": -8.0, "thermal_enthalpy": -3.3, "minus_T_times_entropy": 6.1}, "the_same_rise_by_the_structures'_B3LYP-D4_kJ_per_mol": 80.9}, "rates": [{"celsius": 25, "barrier_by_ωB97M-V_kJ_per_mol": 62.0, "log10_of_the_rate_per_second_with_1_mol_per_L_of_etchant": {"ωB97M-V": 1.9, "PBE0-D3(BJ)": 1.8, "r²SCAN-D4": 1.5, "LC-ωPBE-D3(BJ)": 2.5, "ωB97M-V in C-PCM": 1.9}}, {"celsius": 80, "barrier_by_ωB97M-V_kJ_per_mol": 63.1, "log10_of_the_rate_per_second_with_1_mol_per_L_of_etchant": {"ωB97M-V": 3.5, "PBE0-D3(BJ)": 3.3, "r²SCAN-D4": 3.4, "LC-ωPBE-D3(BJ)": 3.1, "ωB97M-V in C-PCM": 3.5}}, {"celsius": 160, "barrier_by_ωB97M-V_kJ_per_mol": 82.4, "log10_of_the_rate_per_second_with_1_mol_per_L_of_etchant": {"ωB97M-V": 3.0, "PBE0-D3(BJ)": 2.9, "r²SCAN-D4": 3.7, "LC-ωPBE-D3(BJ)": 2.7, "ωB97M-V in C-PCM": 3.0}}], "net_reaction": {"about": "That bond's reaction with the neutral reagent, between separate molecules in the continuum with no explicit water, each at 1 mol/L but for water, which is pure. Against eight measured equilibria, ωB97M-V's net reactions are 28 kJ/mol (109%) too favourable for the four in which HF replaces a borate's OH, and 6 (47%) off on average for the rest.", "smiles": "O + O[Si](O)(O)[O][Ga]([OH])([OH])<-[OH2] >> O[Si](O)(O)O + [OH][Ga]([OH])([OH])<-[OH2]", "free_energy_at_25_C_kJ_per_mol": {"ωB97M-V": 10.3, "PBE0-D3(BJ)": 12.4, "r²SCAN-D4": 11.9, "LC-ωPBE-D3(BJ)": 12.1, "CCSD(T)": 10.4, "ωB97M-V in C-PCM": 16.5}, "energy_without_thermal_terms_by_ωB97M-V_kJ_per_mol": 36.3}, "other_saddles_or_held_points": {"about": "These are the structures' own B3LYP-D4 energies, with no thermal terms, above the reactants' complex. None is on the paths above.", "list": [{"between": ["the reactants' complex", "intermediate 2"], "is_a_saddle": true, "energy_kJ_per_mol": 101.0, "changing_bonds_ang": ["O–H 1.30", "Si–O 1.95", "O–H 1.13"]}, {"between": ["the products' complex", "intermediate 1"], "is_a_saddle": true, "energy_kJ_per_mol": 109.2, "changing_bonds_ang": ["O–Si 2.17", "O–H 1.39", "O–H 1.08"]}]}, "starts_in_the_search": 10189, "series": ["Si(OH)₃ bound to a metal through O, in which what changes is the group that leaves", "Si(OH)₃–OGa(OH)₂(H₂O) with each etchant"], "structures_ang": {"the separate cluster": ["O 2.175 2.097 0.348", "Si 1.292 0.785 0.771", "O 1.664 0.654 2.360", "O 1.770 -0.565 -0.073", "O -0.274 0.920 0.463", "Ga -1.566 0.011 -0.479", "O -2.852 -0.854 0.489", "O -2.176 1.030 -1.864", "O -0.407 -1.412 -1.295", "H 2.099 2.431 -0.558", "H 1.258 -0.062 2.871", "H 2.695 -0.855 -0.067", "H -2.488 -1.242 1.300", "H -3.017 0.698 -2.213", "H 0.519 -1.312 -0.933", "H -0.692 -2.325 -1.120"], "the reactants' complex": ["O -1.858 0.835 2.958", "Ga -1.004 0.394 1.399", "O -1.753 1.029 -0.320", "O 0.121 2.132 1.393", "O 0.514 -0.620 1.213", "Si 1.392 -1.367 0.107", "O 2.819 -0.527 0.025", "O 0.672 -1.417 -1.374", "O 1.656 -2.953 0.417", "O 2.078 2.094 -0.419", "O -1.933 -2.363 -1.112", "O 0.143 1.196 -2.095", "O -2.228 -1.254 1.254", "H -1.501 1.649 3.341", "H -2.449 0.459 -0.688", "H -0.395 2.948 1.287", "H 0.864 2.174 0.725", "H 2.742 2.800 -0.454", "H 0.499 -0.541 -1.793", "H -1.000 -2.118 -1.311", "H 2.563 1.250 -0.258", "H 2.011 -3.206 1.282", "H 0.887 1.694 -1.675", "H -1.956 -3.332 -1.133", "H -2.180 -1.732 0.367", "H -1.065 1.156 -1.054", "H 0.000 1.577 -2.975", "H -3.166 -1.079 1.431", "H 3.525 -0.881 -0.537"], "saddle 1": ["O 2.418 1.067 2.193", "Ga 1.260 -0.141 1.497", "O 1.567 -1.929 1.716", "O -0.496 0.004 2.335", "O 0.826 0.202 -0.337", "Si -0.032 1.575 -0.953", "O 0.736 1.781 -2.391", "O 0.388 2.527 0.317", "O -1.556 0.996 -1.045", "O -0.357 -3.160 0.300", "O 0.688 -1.859 -1.826", "O -2.084 -1.120 0.649", "O -1.084 3.452 -1.652", "H 2.211 1.951 1.850", "H 2.462 -2.194 1.452", "H -1.231 -0.414 1.763", "H -0.780 0.902 2.577", "H 1.545 1.263 -2.519", "H -0.006 3.410 0.354", "H -1.764 0.198 -0.503", "H 0.822 -0.638 -0.938", "H -0.504 -4.096 0.501", "H 0.375 -2.842 0.896", "H 0.308 -2.512 -1.187", "H 1.553 -2.215 -2.083", "H -1.585 -1.966 0.492", "H -2.995 -1.365 0.875", "H -2.006 3.271 -1.898", "H -0.679 3.852 -2.439"], "intermediate 1": ["O 2.196 1.165 2.328", "Ga 1.157 -0.093 1.535", "O 1.563 -1.862 1.776", "O -0.654 -0.068 2.274", "O 0.824 0.225 -0.311", "Si -0.037 1.608 -0.987", "O 0.929 1.804 -2.311", "O 0.264 2.477 0.385", "O -1.507 0.906 -1.183", "O -0.174 -3.215 0.241", "O 0.990 -1.872 -1.807", "O -2.029 -1.273 0.459", "O -0.981 3.234 -1.791", "H 1.946 2.035 1.978", "H 2.489 -2.066 1.573", "H -1.319 -0.519 1.647", "H -1.002 0.814 2.493", "H 1.737 1.269 -2.314", "H -0.132 3.354 0.486", "H -1.676 0.082 -0.672", "H 0.902 -0.596 -0.913", "H -0.272 -4.157 0.447", "H 0.497 -2.844 0.877", "H 0.433 -1.788 -2.597", "H 0.530 -2.524 -1.224", "H -1.474 -2.090 0.345", "H -2.942 -1.569 0.599", "H -0.449 4.031 -1.959", "H -1.807 3.530 -1.371"], "saddle 2": ["O 1.732 -0.562 2.724", "Ga 0.667 -1.049 1.329", "O -1.144 -1.588 1.265", "O 1.415 -1.178 -0.443", "O 0.015 0.893 0.915", "Si -1.124 1.608 -0.180", "O 0.163 2.653 -0.703", "O -1.367 0.901 -1.691", "O -2.089 2.876 0.295", "O 1.169 -3.026 1.705", "O -0.551 -1.709 -2.048", "O 2.274 1.085 -1.431", "O -2.287 0.378 0.509", "H 1.659 0.380 2.937", "H -1.486 -1.974 2.088", "H 1.793 -0.304 -0.799", "H 0.710 -1.464 -1.119", "H -0.098 3.452 -1.182", "H -0.874 1.339 -2.401", "H -2.929 2.627 0.708", "H 2.114 -3.185 1.870", "H 0.904 -3.664 1.020", "H 0.794 1.469 0.994", "H -0.952 -0.807 -1.997", "H -0.325 -1.840 -2.982", "H 3.086 1.416 -1.018", "H 1.577 1.760 -1.222", "H -1.801 -0.657 0.919", "H -3.045 0.171 -0.061"], "intermediate 2": ["O 1.276 -1.073 -1.144", "Ga -0.137 -1.595 0.262", "O 0.222 -3.422 0.207", "O 1.180 -1.285 1.798", "O -0.582 0.312 0.468", "Si 0.320 1.931 0.405", "O 0.745 1.512 -1.189", "O 1.283 1.303 1.646", "O -1.172 2.610 0.746", "O -1.645 -1.930 1.663", "O -1.264 0.456 -2.776", "O 1.187 3.420 0.262", "O -1.550 -1.629 -1.212", "H 1.238 -0.087 -1.297", "H 0.389 -3.720 -0.699", "H -1.180 3.578 0.719", "H 2.034 -1.730 1.682", "H 1.322 2.160 -1.622", "H 2.062 1.837 1.859", "H 1.358 -0.296 1.857", "H -1.608 -1.368 2.456", "H -0.578 0.943 -2.263", "H -1.662 -2.848 1.983", "H 2.188 -1.286 -0.890", "H -2.036 1.043 -2.796", "H -1.539 0.456 0.438", "H 1.174 3.999 1.037", "H -1.532 -2.441 -1.744", "H -1.493 -0.850 -1.854"], "saddle 3": ["O 1.209 -0.526 -1.427", "Ga -0.336 -1.514 -0.409", "O 0.012 -3.147 -1.243", "O 0.924 -1.957 1.178", "O -0.732 0.063 0.583", "Si 0.695 1.822 1.293", "O 0.847 1.930 -0.367", "O -0.708 2.287 2.002", "O 1.694 3.095 1.690", "O -1.934 -2.474 0.564", "O -1.631 -0.883 -1.899", "O 1.451 0.504 1.962", "O -1.238 1.703 -2.250", "H 2.095 -0.881 -1.253", "H 0.553 -3.022 -2.035", "H 1.229 -1.088 1.562", "H 1.718 -2.454 0.924", "H 1.416 2.660 -0.663", "H -1.407 1.619 2.053", "H 1.657 3.427 2.598", "H -2.079 -2.170 1.475", "H -1.506 -1.368 -2.731", "H -1.850 -3.442 0.612", "H 1.219 0.419 -1.128", "H -2.004 2.243 -2.001", "H -1.510 0.492 0.201", "H 2.308 0.691 2.377", "H -1.529 0.096 -2.111", "H -0.564 1.873 -1.556"], "the products' complex": ["O 0.906 -1.120 -1.266", "Ga -0.772 -1.799 -0.466", "O -1.113 -3.573 -0.785", "O 0.292 -2.174 1.284", "O -1.752 -0.550 0.485", "Si 0.749 1.448 2.207", "O 1.128 2.411 0.925", "O 1.608 0.061 1.978", "O -0.801 1.019 2.307", "O 0.909 1.451 -1.624", "O -1.717 -1.313 -2.216", "O 1.190 2.285 3.536", "O -1.604 1.251 -2.715", "H 1.706 -1.339 -0.758", "H -0.766 -4.149 -0.089", "H 0.841 -1.400 1.583", "H 0.889 -2.939 1.247", "H 0.893 3.351 0.959", "H 2.557 0.098 1.783", "H -1.182 0.400 1.598", "H 1.018 1.865 -0.733", "H -1.394 -1.790 -2.998", "H -0.731 1.472 -2.312", "H 0.939 -0.118 -1.434", "H -1.704 -0.328 -2.445", "H -2.368 -0.053 -0.073", "H 0.921 1.966 4.411", "H -2.260 1.755 -2.209", "H 1.618 1.810 -2.181"]}, "run_times": ["search by a learned potential (OrbMol-v2) plus a model of solvation (29 atoms): 659 s on 32 vCPUs (AMD EPYC).", "convergence of saddles, with the descents to their ends, by B3LYP-D4 in C-PCM water, in PySCF, 7 runs (29 atoms): 206 to 811 s each on 16 vCPUs (AMD EPYC, Intel Xeon).", "relaxation of the lowest candidates by B3LYP-D4 in C-PCM water, in PySCF, 7 runs (29 atoms): 53 to 1,073 s each on 16 vCPUs (AMD EPYC, Intel Xeon).", "search by a learned potential (OrbMol-v2) plus a model of solvation, 5 runs (13 to 29 atoms): 116 to 1,563 s each on 16 vCPUs (AMD EPYC, Intel Xeon).", "vibrations by B3LYP-D4 in C-PCM water, in PySCF, 9 runs (29 atoms): 708 to 1,037 s each on 32 vCPUs (AMD EPYC, Intel Xeon).", "def2-TZVPD single points in PySCF, in four functionals in SMD water, and in ωB97M-V also in C-PCM and a vacuum, 11 runs (29 atoms): 583 to 1,038 s each on 8 vCPUs (AMD EPYC, Intel Xeon).", "relaxation of the lowest candidates by B3LYP-D4 in C-PCM water, in PySCF (16 atoms): 218 s on 8 vCPUs (AMD EPYC).", "vibrations by B3LYP-D4 in C-PCM water, in PySCF (16 atoms): 233 s on 16 vCPUs (AMD EPYC).", "relaxation of the lowest candidates by B3LYP-D4 in C-PCM water, in PySCF, 4 runs (3 to 13 atoms): 17 to 134 s each on 4 vCPUs (AMD EPYC).", "vibrations by B3LYP-D4 in C-PCM water, in PySCF, 4 runs (3 to 13 atoms): 7 to 166 s each on 4 vCPUs (AMD EPYC, Intel Xeon).", "search by a learned potential (OrbMol-v2) plus a model of solvation, 3 runs (3 to 10 atoms): 10 to 220 s each on 4 vCPUs (AMD EPYC).", "def2-TZVPD single points in PySCF, in four functionals in SMD water, and in ωB97M-V also in C-PCM and a vacuum, 5 runs (3 to 16 atoms): 18 to 348 s each on 4 vCPUs (AMD EPYC, Intel Xeon)."]}